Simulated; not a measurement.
{"formula": "CrNp2Cl8", "space_group": "C2/m", "property": "magnetic ground state among collinear orders", "method": {"name": "r²SCAN+U+rVV10 (U = 1 eV on Cr)", "program": "dft", "known_error": "On oxides and halides with a U in our tests, it told rightly whether a magnet has a net moment or is an antiferromagnet in 158 of 184, missed measured ordered moments by 0.3 μB on average, and gave an order to 10 of 11 that really have none."}, "notes": ["The moments are spins alone, and a site's is that within a sphere whose radius is about 0.4 of its atom's shortest bond.", "The values with spin–orbit coupling rest on a further run, with no atom moved and the spins started along c. All the others leave it out. A small change in an actinide's spin doesn't show that the coupling matters little.", "A partly filled 5f shell has several states in r²SCAN, and a calculation can end in one that is up to 0.1 eV per atom above the lowest, with another gap and another ranking of the magnetic orders.", "The moments on neptunium are the spins alone, without the orbital moment, which opposes the spin and is usually as large or larger. The real moments on neptunium, and their order, may be quite different, or they may vanish.", "r²SCAN puts the filled 5f levels of neptunium too high and the empty ones too low, so the real gap may be much wider than r²SCAN's, as it was by 1.5 to 2 eV in our tests of three dioxides."], "caution": "Some of these results are doubtful; see the notes after them.", "values": {"magnetic_order": "ferrimagnetic", "kind_of_order_is_decided_in_this_method": false, "net_moment_μB_per_formula_unit": 4.0, "magnetisation_T": 0.17, "site_moments_μB": {"Cr": -3.45, "Np": 3.66}, "with_spin_orbit": {"sizes_of_spin_moments_μB": {"Cr": 3.45, "Np": 3.53}, "net_spin_moment_μB_per_formula_unit": 3.76}, "without_it_on_the_same_k_points": {"sizes_of_spin_moments_μB": {"Cr": 3.45, "Np": 3.66}, "net_spin_moment_μB_per_formula_unit": 4.0}, "list_of_orders": [{"order": "parallel spins", "energy_meV_per_magnetic_atom": 0}, {"order": "spins opposed in none of the Cr–Cr pairs at 3.98 Å, none of the Cr–Np pairs at 4.15 Å, none of the Np–Np pairs at 4.77 Å and all of the Cr–Np pairs at 6.27 Å", "energy_meV_per_magnetic_atom": 0.1}, {"order": "spins opposed in none of the Cr–Cr pairs at 3.98 Å, none of the Cr–Np pairs at 4.15 Å, all of the Np–Np pairs at 4.77 Å and none of the Cr–Np pairs at 6.27 Å", "energy_meV_per_magnetic_atom": 0.3}, {"order": "the ground state's order (spins opposed in none of the Cr–Cr pairs at 3.98 Å, all of the Cr–Np pairs at 4.15 Å, none of the Np–Np pairs at 4.77 Å and all of the Cr–Np pairs at 6.27 Å)", "energy_meV_per_magnetic_atom": 0.5}, {"order": "spins opposed in all of the Cr–Cr pairs at 3.98 Å, half of the Cr–Np pairs at 4.15 Å, half of the Np–Np pairs at 4.77 Å and half of the Cr–Np pairs at 6.27 Å", "energy_meV_per_magnetic_atom": 8.0}]}, "structure": {"cell": {"a": 19.519, "b": 3.975, "c": 7.295, "beta": 95.48}, "sites": [["Cr", "2a", 0, 0, 0], ["Np", "4i", 0.3475, 0, 0.671], ["Cl", "4i", 0.1038, 0, 0.535], ["Cl", "4i", 0.1232, 0, 0.0313], ["Cl", "4i", 0.2585, 0, 0.312], ["Cl", "4i", 0.4917, 0, 0.7718]], "relaxed_in": "r²SCAN+U+rVV10 (U = 1 eV on Cr)", "starting_structure": "a calculated one from the Alexandria database"}, "ground_state": {"method": "r²SCAN+U+rVV10", "program": "dft", "energy_above_hull_meV_per_atom": 58}, "notes_on_the_results": {"notes": ["By their coarse meshes of k-points, the list's energies can be several meV off.", "The magnetic order is undecided, since the lowest states are too close to rank with confidence. One of them has opposed spins and no net moment, and the values are for another. Spins are parallel out to 3.98 Å, and opposed in all of the Cr–Np pairs at 4.15 Å and in none of the Np–Np pairs at 4.78 Å.", "This is the lowest state found from 19 collinear starts. The list's distances and energies, per Cr or Np atom, are from rougher runs with fewer k-points, on the structure relaxed from parallel spins. With the two compared states relaxed and with the full k-points, this state lies 2.3 meV per Cr or Np atom below parallel spins. In the rougher runs, an opposed order at +2.4 meV per Cr or Np atom has a gap in r²SCAN+U+rVV10 that is 0.08 eV wider than parallel spins'. The list leaves out further states, from +0.3 up.", "The electrons with a U may settle in several states, and this is the lowest that a search found in this cell."]}}